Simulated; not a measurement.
{"formula": "Ac3AgHg2", "space_group": "Cmmm", "property": "electric field gradients and quadrupole couplings", "method": {"name": "r²SCAN", "program": "dft", "known_error": "These runs use's own PAW data, which differ from the ground state's."}, "notes": ["The gradients are for atoms at rest. Vzz is the tensor's principal value of largest size. A coupling is the size of eQVzz/h, for the isotope's tabulated quadrupole moment Q (Stone, IAEA, INDC(NDS)-0833, 2021). A site's number counts its element's sites in the structure's order.", "Spin–orbit coupling is left out, which can move the gradients at and beside Hg. In our tests it moved some heavy elements' by next to nothing, and Bi's in Bi₂Se₃ by over half."], "caution": "Some of these results are doubtful; see the notes after them.", "structure": {"cell": {"a": 5.67, "b": 16.957, "c": 4.012}, "sites": [["Ac", "2a", 0, 0, 0], ["Ac", "4i", 0, 0.3365, 0], ["Ag", "2c", 0.5, 0, 0.5], ["Hg", "4j", 0, 0.1683, 0.5]], "relaxed_in": "r²SCAN", "starting_structure": "a calculated one from the Alexandria database"}, "values": {"sites": {"Ac1": {"Vzz_1e21_V_per_m2": -2.97, "asymmetry": 0.37}, "Ac2": {"Vzz_1e21_V_per_m2": 1.48, "asymmetry": 0.14}, "Ag": {"Vzz_1e21_V_per_m2": 1.47, "asymmetry": 0.33}, "Hg": {"Vzz_1e21_V_per_m2": 1.06, "asymmetry": 0.38, "Vzz_axis": "along c", "isotope": "201Hg", "quadrupole_coupling_size_MHz": 9.88, "highest_NQR_line_MHz": 5.06}}}, "ground_state": {"method": "r²SCAN", "program": "dft", "energy_above_hull_meV_per_atom": 0, "magnetic_order": "none"}, "notes_on_the_results": {"notes": ["At Hg, a coarser mesh of k-points changes the gradient by 24%.", "At Ac1, Ac2 and Ag, a coarser mesh of k-points may change the gradient by up to a quarter, or by 0.04 × 10²¹ V/m² where it is small.", "We haven't compared a gradient at Ac1, Ac2 and Hg with measurement, so the known error doesn't cover it."]}, "run_times": {"this_property": ["r²SCAN single point with electric field gradients (6 atoms, 2,112 k-points): 95 s on 4 vCPUs (Intel Xeon).", "r²SCAN single point with electric field gradients on a coarser k-mesh as a check (6 atoms, 972 k-points): 39 s on 4 vCPUs (Intel Xeon).", "Together these used 8.9 vCPU-minutes."]}}